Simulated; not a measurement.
{"formula": "V3Mn2Ni", "space_group": "P4/mmm", "property": "magnetic ground state among collinear orders", "method": {"name": "r²SCAN", "program": "dft", "known_error": "On metals of V to Ni other than oxides and halides in our tests, it told rightly whether a magnet has a net moment or is an antiferromagnet in 82 of 96, made strong magnets' net moments 14% too large on average, and gave moments to 13 of 22 that have no magnetic order. Its competing phases and elements may have used any of our builds. Put on one zero, their energies agreed within 0.13 meV per atom in nine of ten, but about one magnetic run in fifty ended in another state."}, "notes": ["The moments are spins alone, and a site's is that within a sphere whose radius is about 0.4 of its atom's shortest bond.", "A label such as V1 counts that element's sites, in the structure's order.", "The polarisation is averaged over about 0.1 eV.", "Moments that are too large can reverse the polarisation's sign, as they do in iron.", "In our tests r²SCAN made most magnetic metals' net moments too large, a few by over half. A weak moment can be several times too large, and even a large one may not be real.", "r²SCAN's large moments on V made several metals' volumes over 5% too large in our tests."], "caution": "Some of these results are doubtful; see the notes after them.", "structure": {"cell": {"a": 2.965, "c": 8.735}, "sites": [["V", "1a", 0, 0, 0], ["V", "2g", 0, 0, 0.3354], ["Mn", "2h", 0.5, 0.5, 0.1689], ["Ni", "1d", 0.5, 0.5, 0.5]], "relaxed_in": "r²SCAN", "starting_structure": "a calculated one from the Alexandria database"}, "values": {"magnetic_order": "ferrimagnetic", "kind_of_order_is_decided_in_this_method": true, "net_moment_μB_per_formula_unit": 1.82, "magnetisation_T": 0.28, "site_moments_μB": {"V1": 1.84, "V2": 1.7, "Mn": -2.49, "Ni": 0.49}, "spin_polarisation_at_fermi_level_percent": 21, "list_of_orders": [{"order": "the ground state's order (spins opposed in all of the Mn–V2 pairs at 2.55 Å, all of the Mn–V1 pairs at 2.56 Å, none of the V2–V2 pairs at 2.88 Å, none at 2.96 Å and none of the Ni–Ni pairs at 2.96 Å)", "energy_meV_per_magnetic_atom": 0}, {"order": "spins opposed in all of the Mn–V2 pairs at 2.55 Å, all of the Mn–V1 pairs at 2.56 Å, all of the V2–V2 pairs at 2.88 Å and none at 2.96 Å (no moment on Ni)", "energy_meV_per_magnetic_atom": 49}, {"order": "spins opposed in all of the Mn–V2 pairs at 2.55 Å, all of the V2–V2 pairs at 2.88 Å and none at 2.96 Å (1.3 μB on only 2/3 of the V, 1.5 μB on Mn and no moment on Ni)", "energy_meV_per_magnetic_atom": 140}]}, "ground_state": {"method": "r²SCAN", "program": "dft", "energy_above_hull_meV_per_atom": 88}, "notes_on_the_results": {"notes": ["By their coarse meshes of k-points, the list's energies can be several meV off.", "Spins are opposed in all of the Mn–V2 pairs at 2.55 Å and in all of the Mn–V1 pairs at 2.56 Å.", "This is the lowest state found from 37 collinear starts. The list's distances and energies, per V or Mn atom, are from rougher runs with fewer k-points, on the structure relaxed from parallel spins. Some spins of a parallel start turned over by themselves, so there is no relaxed parallel state to compare with. The list leaves out further states, from +143 up."]}}